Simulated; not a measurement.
{"formula": "Sr2FeNbO6", "space_group": "P4/mmm", "property": "orbital make-up of the electronic states", "method": {"name": "r²SCAN+U (U = 2.5 eV on Fe), with Löwdin's projections of the states", "program": "our DFT code", "known_error": "In our tests on eleven compounds of Cr to Ni, VASP's U, which acts on other orbitals than our DFT code's, gave the d states 1 to 9 points more of the valence edge, in one made the lowest empty state another band's, and moved the d states' centre up by up to 0.4 eV and the anion's p down by up to 0.6 in the five where those were compared, while another choice of orbitals often changes a share by 10 to 60% of itself."}, "notes": ["Our DFT code projects the states on free atoms' orbitals, made orthogonal by Löwdin's method, and our own script averages over energy, so counts and shares are approximate.", "A shell's centre is the mean energy of the middle 80% of its filled states, over all its element's atoms, and its marks are the means around their 10% and 90% points. Its count includes its share of the bonds, so a formally empty shell has one too.", "What a shell has below the lowest energy that is counted, as in the 2s bands of N, O and F, is left out, so its count can be short.", "Energies are from the valence-band top, and states are counted down to −12 eV. A shell may have gaps between its marks, so its centre is a mean and needn't be a level. Weight in a distant band can pull a mark far out, and the centre too.", "The U lowers the filled states of the shell that it acts on and raises the empty ones, so these figures depend on its size.", "The shares of the highest filled and the lowest empty state are means over any states that are degenerate with them. Those within 0.3 eV can differ, since a flatter band nearby can outweigh that state.", "The rest of the states lies in shells that aren't named, such as most elements' outer s, or in no orbital, as between the atoms. Most metals' empty p shells aren't projected on, so their neighbours' counts and shares take in part of that weight.", "The empty d shell of Sr is projected on for the shares, and not for the counts.", "The d shell of Sr is wide enough to take in part of the neighbours' states, so its weight in the filled states can be too high.", "The remaining notes are on the crystal's structure and ground state.", "The crystal lies 25 meV per atom above another structure of this formula, one from OQMD in space group I4/m.", "In our tests on oxides, the gap in r²SCAN with a U missed measured ones by 0.5 eV on average, and was about as often too wide as too narrow.", "r²SCAN+U can choose the wrong magnetic order, or give one to a crystal that really has none."], "structure": {"cell": {"a": 5.63, "c": 3.992}, "sites": [["Sr", "2e", 0, 0.5, 0.5], ["Fe", "1a", 0, 0, 0], ["Nb", "1c", 0.5, 0.5, 0], ["O", "1b", 0, 0, 0.5], ["O", "1d", 0.5, 0.5, 0.5], ["O", "4j", 0.2547, 0.2547, 0]], "relaxed_in": "r²SCAN+U (U = 2.5 eV on Fe)", "starting_structure": "a calculated one from the Alexandria database"}, "values": {"filled_shells": {"Fe 3d": {"electrons_per_atom": 5.6, "centre_eV": -5.6, "lower_mark_eV": -6.8, "upper_mark_eV": -1.6}, "Nb 4d": {"electrons_per_atom": 2.6, "centre_eV": -4.61, "lower_mark_eV": -6.0, "upper_mark_eV": -2.7}, "O 2p": {"electrons_per_atom": 5.1, "centre_eV": -2.8, "lower_mark_eV": -5.3, "upper_mark_eV": -0.9}}, "shares_within_0.3_eV_of_the_valence_band_top_percent": {"O 2p": 75, "Fe 3d": 19, "Nb 4d": 1, "the rest": 5}, "shares_within_0.3_eV_of_the_conduction_band_bottom_percent": {"Fe 3d": 58, "Nb 4d": 28, "O 2p": 9, "Sr 4d": 3, "the rest": 2}, "shares_of_the_highest_filled_state_percent": {"O 2p": 77, "Fe 3d": 17, "Nb 4d": 1, "Sr 4d": 1, "the rest": 4}, "shares_of_the_lowest_empty_state_percent": {"Fe 3d": 62, "Nb 4d": 26, "O 2p": 5, "Sr 4d": 5, "the rest": 2}}, "ground_state": {"method": "r²SCAN+U", "program": "our DFT code", "energy_above_hull_meV_per_atom": 25, "magnetic_order": "antiferromagnetic"}, "run_times": {"this_property": ["Our DFT code, r²SCAN+U single point with density of states, 2 runs (20 atoms, 80 k-points, 810-point k-mesh for the density of states, spin-polarised): 48 to 56 s each on 16 vCPUs (Intel Xeon).", "Of these, the runs added for the analysis of the shells (methods run: r²SCAN+U) used 15 vCPU-minutes.", "Of these, the runs added for the analysis of the band edges (methods run: r²SCAN+U) used 13 vCPU-minutes.", "A calculation may also rest on runs that weren't added for it."]}}